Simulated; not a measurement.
{"fragment": "cyclo[CH(SiCl)CHCHCHCH]", "formula": "SiC5H5Cl", "face": "hexagonal MoSi₂(10-11)", "about": "Part of a network of reactions for the thermal atomic layer deposition of MoSi2 on itself. The slab was cut from the crystal at rev-vdW-DF2's lattice (a = 4.612, c = 6.600 Å), and is 6.8 Å thick, with its lowest 45% of atoms held and Si outermost. In rev-vdW-DF2 it had the lowest surface energy, by only 0.7%, of 24 endings of 6 low-index faces that aren't polar, each in its smallest cell, at chemical potentials midway between those of the film's equilibria with its two neighbouring solids. In rev-vdW-DF2's tests of this slab with Cl, CO and an adatom, a finer k-mesh than the energies' moved an energy of adsorption by up to 0.02 eV (1.5%), a wider cell (where the site was the same) by 0.02 eV (1.3%), and more held layers by 0.03 eV (2.0%), where the percentages are of those energies' mean size. The solid MoSi2 of a cycle's reactions is the usual form, against which this one's static energy is +0.028 eV an atom in rev-vdW-DF2. The film is taken to be this form of the crystal, though it may grow in another, or be amorphous.", "method": "Plane-wave PAW DFT. rev-vdW-DF2 made the structures and vibrations, from starts that learned potentials proposed, and r²SCAN+rVV10, optB88-vdW and RPBE are single points on those structures. optB88-vdW is close kin to rev-vdW-DF2, so their agreement shows little, and RPBE has no dispersion, so it binds large fragments too weakly. A star marks what is adsorbed. Each fragment is alone in its cell on a clean face, where a film that grows is crowded and rough. Energies are electronic, with no zero-point energy unless they say so. The slab is Mo18Si42, with its lowest 27 atoms held, in a cell of 1.07 nm² by 22.5 Å, with a dipole correction. Its k-mesh is 2×2 shifted for structures and 3×3 for energies, which are extrapolated from a Gaussian smearing of 0.2 eV. Each energy had a search for lower electronic states. rev-vdW-DF2's also tested for a magnet, and the other methods have spin only where it found one. Free molecules and solids were relaxed in rev-vdW-DF2 too, in cells and meshes of their own, and each method has one cutoff for them and the slab. Atoms count as bonded within 1.22 times the sum of their covalent radii plus 0.1 Å, and hollows of different stacking aren't told apart. Wavenumbers are with the slab held still, so by the reduced mass the stretch of a bond to one of its atoms is too low, by up to about half where that atom is much the lighter.", "search": "The learned potential PET-MAD relaxed 112 starts, which were made by docking it at random sites. It then tried 96 changes to the lowest. Another learned potential relaxed 144 more starts. DFT relaxed 5 of the proposed structures.", "known_errors": ["Against 9 binding energies of H, O and small molecules on Ru, Rh and Ir, derived from measurements, the mean absolute error was 0.33 eV (29% of the mean size) in rev-vdW-DF2, 0.49 (43%) in r²SCAN+rVV10, 0.33 (29%) in optB88-vdW and 0.29 (25%) in RPBE. In rev-vdW-DF2, all of them were too strong. RPBE's error is mostly that of NH₃ and two alkanes, which it binds too weakly or not at all. In rev-vdW-DF2, 7 differences between them of over 0.2 eV (0.61 on average) were 25% off, and 100% had the right sign. So rev-vdW-DF2 missed our pass mark (0.2 eV and 25%, with differences under 50% off and 85% right in sign). Trends between faces are barely tested. No measured case had a halogen, a precursor or a large ligand, or was on Mo or a compound.", "A random 75 early fragments were searched again, about three times as hard and from another seed. In rev-vdW-DF2 that found a state over 0.1 eV lower (3% of a mean formation energy) in 6 of them, by at most 0.8 eV. The larger ones among them had had about 50 to 65 starts on PET-MAD, where later ones have 112."], "first_starts_that_became_something_else_on_PET-MAD": {"[Cl][Si]1[CH]2[CH][CH][CH][CH]21*": 17, "cyclo[CH(Si)CHCHCHCH]* + Cl*": 7, "(Cp)* + SiCl*": 3, "cyclo[CCHCH(SiCl)CHCH]* + H*": 1}, "formation_energy_eV": {"reaction": "HCl(g) + SiH4(g) + 5 CH4(g) → cyclo[CH(SiCl)CHCHCHCH]* + 10 H2(g)", "rev-vdW-DF2": 3.29, "r²SCAN+rVV10": 3.88, "optB88-vdW": 3.33, "RPBE": 5.34, "range": "2.05 eV, 52% of their mean size (0.59 eV without RPBE)", "signs": "agree"}, "in_rev-vdW-DF2": {"bonded": "Si to 1 Mo and 1 Si; C to 1 Si (×2)", "bonds_to_the_slab_Å": {"Si2–Mo(s)": [2.45], "Si2–Si(s)": [2.46], "C9–Si(s)": [1.94], "C11–Si(s)": [1.97]}, "own_bonds_Å": {"Cl1–Si2": 2.12, "Si2–C3": 1.94, "C3–C5": 1.5, "C5–C7": 1.34, "C7–C9": 1.49, "C3–C11": 1.56, "C9–C11": 1.56}, "bader_charge_e": -1.15, "bader_charges_e": {"Cl1": -0.76, "Si2": 1.28, "C3": -0.59, "C5": -0.04, "C7": -0.04, "C9": -0.59, "C11": -0.57}, "work_function_eV": {"clean": 5.07, "with_it": 4.54}, "d_band_centre_of_the_bonded_atoms_when_clean_eV": -0.1, "largest_move_of_a_slab_atom_Å": 0.37, "poses_and_their_eV_above_it_on_the_structures_mesh": [["Si to 1 Mo and 1 Si; C to 1 Si (×2)", 0.0], ["Si to 1 Mo and 1 Si; C to 1 Si (×2)", 0.03], ["Cl to 1 Si; Si to 2 Mo and 2 Si; C to 1 Si (×2)", 0.06], ["Si to 1 Mo and 1 Si; C to 1 Si (×2)", 0.11], ["Si to 1 Mo and 2 Si; C to 1 Si (×2)", 0.29]], "structure_Å": "Cl1 0.00 0.00 2.32; Si2 -0.74 1.61 1.16; C3 -0.67 3.11 2.39; H4 -0.15 2.69 3.27; C5 -2.02 3.65 2.75; H6 -2.79 3.04 3.22; C7 -2.17 4.94 2.39; H8 -3.08 5.53 2.52; C9 -0.94 5.50 1.75; H10 -0.57 6.41 2.27; C11 0.09 4.33 1.79; H12 0.96 4.59 2.43; Mo(s) -0.35 2.04 -1.22; Si(s) -2.75 0.64 0.11; Si(s) -1.22 6.05 -0.08; Si(s) 0.81 4.06 -0.02"}, "run_times": ["a search for a fragment's poses with the learned potential PET-MAD (72 atoms): 744 s on 16 vCPUs (AMD EPYC).", "relaxations with a learned potential, and not DFT (72 atoms): 30 s on one shared H100.", "rev-vdW-DF2 relaxation of a slab, 6 runs (60 to 72 atoms): 35 to 282 s each on 16 vCPUs (AMD EPYC, Intel Xeon).", "rev-vdW-DF2 single point on a slab, with a search for lower electronic states, 3 runs (60 to 72 atoms): 17 to 202 s each on 16 vCPUs (AMD EPYC).", "r²SCAN+rVV10 single point on a slab, with a search for lower electronic states, 2 runs (60 to 72 atoms): 61 to 106 s each on 16 vCPUs (AMD EPYC, Intel Xeon).", "optB88-vdW single point on a slab, with a search for lower electronic states, 2 runs (60 to 72 atoms): 38 to 101 s each on 16 vCPUs (AMD EPYC, Intel Xeon).", "RPBE single point on a slab, with a search for lower electronic states, 2 runs (60 to 72 atoms): 34 to 39 s each on 16 vCPUs (Intel Xeon).", "rev-vdW-DF2 force constants of an adsorbate by finite differences in the DFT code, 2 runs (72 atoms): 317 to 405 s each on 16 vCPUs (AMD EPYC)."]}